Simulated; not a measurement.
{"material": "Hf0.5Zr0.5O2 with Ga on 12.5% of the cation sites and compensating vacancies on 3.12% of the O sites, stress-free", "series": ["Hf0.5Zr0.5O2 with 4 X on cation sites and 2 anion vacancies, in a cell of 32 formula units, stress-free: the element X changes", "Hf0.5Zr0.5O2 with 2n Ga on cation sites and n anion vacancies, in a cell of 32 formula units, stress-free: the number n changes", "Fluorite oxides with 4 Ga on cation sites and 2 anion vacancies, in a cell of 32 formula units, stress-free: the host changes"], "method": "Plane-wave PAW DFT in our DFT code, with static nuclei, in a neutral periodic cell of 32 formula units, Hf14Zr14Ga4O62. Structures were searched with the learned potential PET-MAD, which also proposed the steps, and relaxed on r²SCAN+rVV10's forces at the k-point (¼, ¼, ¼). Values in r²SCAN, PBEsol and LDA are each relaxed again in that functional, on its own lattice, and HSE06's are single points on the r²SCAN+rVV10 structures. Energies, gaps and charges are taken on four k-points that include Γ, after a search for lower electronic states, which also tries spin in the main method, and in the others if the gap is narrow. A gap is between the last filled and the first empty level there, a defect's included. The smooth cutoff is centred at 570 eV, or 510 eV in HSE06. The cell's edges are free and its angles held. The polar phase's long axis is a, its polar and spacer layers alternate along b, and its polar axis is c. Space groups are those of the pure oxides. The starting state was tested for a plateau by relaxing its atoms further, towards 0.001 eV/Å, and then its cell if they moved, and any fall of over 0.5 meV per formula unit was kept. The reversed states and any minimum on a route weren't tested so. The cations are in one fixed quasi-random arrangement. Coordinations are Hoppe's effective ones, with their weighted bond lengths. The dopants' and vacancies' sites aren't searched again in the reversed state, so it can differ in energy. Uniform reversal is a climbing elastic band on which the rows of anions along c are held in step, as is the ions' net shift along a and b. The atoms are otherwise free. A barrier is its top over the starting state. That top wasn't tested for a second unstable direction, so a lower way may lie beside it. The polarisation is half the charge that a reversal moves along c, by Berry phases. Those phases, and the images' and the reversed state's energies, are at (¼, ¼, ¼). The steepest slope is the field along c at which the band's own path would run downhill throughout. Nothing is relaxed in a field, so it only estimates the intrinsic coercive field. Real films switch by nuclei and moving walls, at lower fields. The free path holds no atoms, and its barrier depends on the cell's size. It was searched with PET-MAD, on which its way between the saddles rests. The other methods have only the saddle that is highest in the main one.", "known_errors": ["The checks against measurements give mean differences, for r²SCAN+rVV10 unless another method is named. Our marks were set beforehand. A value's is in brackets, and changes between compositions or stresses have to be within 50% of their size, with 80% going the right way.", "The polarisation by the tetragonal route, against spontaneous ones inferred from Y-doped HfO2 films: 12% off on 3 values (mark 20%). This met our marks.", "That polarisation, against √3 times the remanent one of (111) HfO2 films with Ce, Y or Zr: 2.1 times as large on 5 values (mark 20%); the changes are 46% off; 2 of 2 go the right way. This missed our marks. A remanent value counts only the part of a film that is polar and switches.", "The steepest slope of a uniform reversal's energy against its polarisation, on the route where it's least, against the coercive fields along c of (111) HfO2 films with Ce, Y or Zr: 7.7 times as large on 5 values (mark 50%). This missed our marks. Films switch by nuclei and moving walls.", "Barriers have no measured values. Other dopants weren't checked, nor the effects of vacancies or strain.", "VASP's r²SCAN+rVV10 differs by 4% on 22 barriers (of 74 meV per formula unit on average).", "In undoped crystals, on 24 barriers (of 106 meV per formula unit on average), the differences from the RPA are 5% for r²SCAN+rVV10, 7% for r²SCAN, 5% for PBEsol, 9% for LDA and 12% for HSE06.", "The free path is searched twice, the second time harder, and the lower sound one is kept. ", "Our DFT code warns that the Berry phases' mesh is coarse, but 2×2×4 k-points changed 15 polarisations by 0.3% at most.", "Another quasi-random arrangement of the dopants changed 48 uniform barriers by 11% on average, and 37 meV per formula unit at most."], "starting_state": {"r²SCAN+rVV10": {"a_b_c_A": [5.251, 5.015, 5.06], "volume_per_cation_site_A3": 33.32, "by_element": {"Ga": {"coordination": 5.1, "bond_A": 1.96, "bader_charge_e": 2.0}, "Hf": {"coordination": 6.4, "bond_A": 2.116, "bader_charge_e": 2.72}, "Zr": {"coordination": 6.4, "bond_A": 2.129, "bader_charge_e": 2.68}, "O": {"coordination": 3.2, "bond_A": 2.102, "bader_charge_e": -1.35}}, "mean_anion_shifts_from_fluorite_A": {"tetragonal_along_a": 0.381, "polar_along_c": 0.197, "antipolar_along_c": 0.235}}, "gap_eV": {"r²SCAN+rVV10": 4.28, "HSE06": 5.42}}, "uniform_reversal": {"by the tetragonal structure": {"motion": "The threefold oxygens go back through their fluorite sites, and the same layers end polar.", "no_band_to_a_reversed_state": "In r²SCAN+rVV10 the reversed state relaxed to a structure nearer to the tetragonal phase. It ended 0.36 Å rms from the pure tetragonal phase, with 4 atoms over 0.7 Å from its sites, and 12% of the way to the antipolar phase.", "r²SCAN+rVV10": {"tetragonal_minimum": "a distorted one, in which only 57% of the Hf and Zr that could have eight bonds keep them", "anions'_mean_travel_against_the_cations_A": 0.177, "effective_charge_of_an_anion_over_that_travel_e": -1.96, "images": {"charge_switched_uC_per_cm2": [0.0, 4.8, 9.7, 14.1, 18.1, 26.2, 32.3], "energy_meV_per_formula_unit": [0.0, 2.9, 8.4, 12.3, 13.1, 9.1, 5.6], "largest_force_left_eV_per_A": 0.04}}, "top": {"r²SCAN+rVV10": {"a_b_c_A": [5.219, 5.035, 5.071], "volume_per_cation_site_A3": 33.31, "by_element": {"Ga": {"coordination": 4.5, "bond_A": 1.922, "bader_charge_e": 2.0}, "Hf": {"coordination": 6.2, "bond_A": 2.112, "bader_charge_e": 2.73}, "Zr": {"coordination": 6.3, "bond_A": 2.128, "bader_charge_e": 2.69}, "O": {"coordination": 3.1, "bond_A": 2.092, "bader_charge_e": -1.35}}, "mean_anion_shifts_from_fluorite_A": {"tetragonal_along_a": 0.338, "polar_along_c": 0.094, "antipolar_along_c": 0.121}}, "gap_eV": {"r²SCAN+rVV10": 4.19, "HSE06": 5.32}}}, "with the layers changing roles": {"motion": "The spacer layers turn polar as the polar ones turn into spacers. Halfway is the Pbcn structure, or the tetragonal one where the antipolar shift vanishes.", "no_band_to_a_reversed_state": "In r²SCAN+rVV10 the reversed state relaxed to a structure nearer to the tetragonal phase. It ended 0.31 Å rms from the pure tetragonal phase, with 2 atoms over 0.7 Å from its sites, and 15% of the way to the polar phase."}, "across the cation planes": {"motion": "The threefold oxygens go on through a plane of cations, by the Pbcm structure. That moves charge the opposite way to the other two routes.", "barrier_meV_per_formula_unit": {"r²SCAN+rVV10": 141.9, "r²SCAN": 152.9, "PBEsol": 137.8, "LDA": 133.8, "HSE06": 170.1}, "polarisation_uC_per_cm2": {"r²SCAN+rVV10": 76.2, "r²SCAN": 77.3, "PBEsol": 75.5, "LDA": 75.5}, "steepest_slope_as_a_field_there_and_back_MV_per_cm": {"r²SCAN+rVV10": [16.6, 13.8], "r²SCAN": [17.4, 13.4], "PBEsol": [16.1, 13.8], "LDA": [16.6, 13.9]}, "reversed_state's_energy_meV_per_formula_unit": {"r²SCAN+rVV10": 17.8, "r²SCAN": 17.0, "PBEsol": 16.1, "LDA": 17.6}, "r²SCAN+rVV10": {"anions'_mean_travel_against_the_cations_A": 0.812, "effective_charge_of_an_anion_over_that_travel_e": -2.01, "images": {"charge_switched_uC_per_cm2": [0.0, 8.1, 18.5, 30.6, 43.9, 58.4, 72.9, 85.0, 104.2, 118.6, 131.5, 143.6, 152.3], "energy_meV_per_formula_unit": [0.0, 9.9, 42.3, 81.0, 113.4, 133.1, 139.2, 142.1, 128.2, 95.8, 60.4, 27.5, 17.8], "largest_force_left_eV_per_A": 0.03}}, "top": {"r²SCAN+rVV10": {"a_b_c_A": [5.225, 4.945, 5.03], "volume_per_cation_site_A3": 32.49, "by_element": {"Ga": {"coordination": 4.8, "bond_A": 1.967, "bader_charge_e": 1.98}, "Hf": {"coordination": 6.5, "bond_A": 2.129, "bader_charge_e": 2.72}, "Zr": {"coordination": 6.1, "bond_A": 2.12, "bader_charge_e": 2.66}, "O": {"coordination": 3.1, "bond_A": 2.094, "bader_charge_e": -1.34}}, "mean_anion_shifts_from_fluorite_A": {"tetragonal_along_a": 0.376, "polar_along_c": 0.641, "antipolar_along_c": 0.629}}, "gap_eV": {"r²SCAN+rVV10": 3.97, "HSE06": 5.08}}}}, "lowest_free_path_found": {"search": "PET-MAD relaxed 2 paths, towards 1 reversed state. The one that was kept, by its r²SCAN+rVV10 top, began as the route across the cation planes, taken by single rows of oxygen. It has 11 high summits in PET-MAD, of which r²SCAN+rVV10 refined 1.", "barrier_meV_per_formula_unit": {"r²SCAN+rVV10": 64.1, "r²SCAN": 67.3, "PBEsol": 58.6, "LDA": 57.6, "HSE06": 71.8}, "r²SCAN+rVV10": {"barrier_eV_per_cell": 2.05, "barrier_over_the_lowest_uniform_one": 0.45, "rows_of_oxygen_at_the_top": {"under a fifth of the way": 0, "on their way": 6, "over four fifths of the way": 2}}, "top": {"r²SCAN+rVV10": {"a_b_c_A": [5.196, 5.006, 5.094], "volume_per_cation_site_A3": 33.13, "by_element": {"Ga": {"coordination": 4.9, "bond_A": 1.961, "bader_charge_e": 1.99}, "Hf": {"coordination": 6.6, "bond_A": 2.122, "bader_charge_e": 2.72}, "Zr": {"coordination": 6.5, "bond_A": 2.137, "bader_charge_e": 2.68}, "O": {"coordination": 3.3, "bond_A": 2.105, "bader_charge_e": -1.35}}, "mean_anion_shifts_from_fluorite_A": {"tetragonal_along_a": 0.314, "polar_along_c": 0.657, "antipolar_along_c": 0.702}}, "gap_eV": {"r²SCAN+rVV10": 4.0, "HSE06": 5.13}}}, "changes": {"from": "Hf0.5Zr0.5O2, stress-free", "the barrier to uniform reversal across the cation planes, in meV per formula unit": {"r²SCAN+rVV10": -6.3, "r²SCAN": -8.9, "PBEsol": -14.6, "LDA": -14.5, "HSE06": -11.4, "methods_agree_on_the_sign": "yes"}, "the barrier on the lowest free path found, in meV per formula unit": {"HSE06": 4.0, "methods_agree_on_the_sign": "too close to tell"}, "the polarisation that reverses across the cation planes, in μC/cm²": {"r²SCAN+rVV10": 8.9, "r²SCAN": 8.8, "PBEsol": 8.5, "LDA": 8.8, "methods_agree_on_the_sign": "yes"}}, "r²SCAN+rVV10_structure_at_the_top_across_the_cation_planes": {"cell_A": [[10.45, 0.0, 0.0], [0.0, 9.89, 0.0], [0.0, 0.0, 10.06]], "fractional_positions": {"Ga": "0.9955 0.0278 0.9653; 0.2241 0.5037 0.2570; 0.5316 0.4985 0.4390; 0.5011 0.7221 0.7207", "Hf": "0.0174 0.0076 0.4689; 0.9803 0.2397 0.7139; 0.0098 0.5085 0.4668; 0.9887 0.7378 0.2146; 0.2683 0.2503 0.4813; 0.2664 0.7408 0.4574; 0.4778 0.2485 0.2096; 0.4858 0.2535 0.7115; 0.5210 0.5146 0.9760; 0.4869 0.7365 0.2366; 0.7250 0.0051 0.7248; 0.7656 0.2428 0.9678; 0.7639 0.2297 0.4697; 0.7753 0.7497 0.9745", "Zr": "0.9863 0.2345 0.2131; 0.0186 0.5079 0.9588; 0.9845 0.7426 0.7135; 0.2341 0.0134 0.2398; 0.2402 0.0219 0.7310; 0.2605 0.2456 0.9817; 0.2337 0.5179 0.7153; 0.2634 0.7160 0.9813; 0.5044 0.0115 0.9623; 0.5117 0.0152 0.4737; 0.7293 0.0133 0.2011; 0.7406 0.5102 0.2167; 0.7311 0.5136 0.7365; 0.7581 0.7304 0.4851", "O": "0.1197 0.1187 0.0874; 0.1252 0.1587 0.3464; 0.1255 0.1495 0.5934; 0.1221 0.1407 0.8438; 0.0507 0.4188 0.2589; 0.1933 0.4325 0.4868; 0.0505 0.4273 0.7350; 0.2041 0.4311 0.9417; 0.1265 0.6282 0.1028; 0.1250 0.6472 0.3451; 0.1148 0.6466 0.5894; 0.1288 0.6578 0.8428; 0.0535 0.9206 0.2645; 0.2037 0.9298 0.4719; 0.0839 0.9114 0.7113; 0.3133 0.8968 0.9115; 0.3674 0.0963 0.0996; 0.3760 0.1172 0.3492; 0.3763 0.0967 0.5992; 0.3764 0.1360 0.8479; 0.2937 0.3347 0.2219; 0.4532 0.3372 0.4967; 0.3017 0.3279 0.6982; 0.4402 0.3312 0.0102; 0.3919 0.6196 0.0984; 0.3773 0.5858 0.3573; 0.3496 0.6762 0.6263; 0.3824 0.6108 0.8512; 0.2985 0.8216 0.2338; 0.4497 0.8301 0.4393; 0.6191 0.1559 0.0906; 0.6230 0.1362 0.3442; 0.6252 0.1516 0.6006; 0.6183 0.1485 0.8468; 0.5569 0.4296 0.2236; 0.6986 0.4163 0.4420; 0.5505 0.4269 0.7715; 0.7030 0.4322 0.9776; 0.6316 0.6551 0.0946; 0.6311 0.6510 0.3454; 0.6084 0.6235 0.5941; 0.6288 0.6606 0.8495; 0.5470 0.9182 0.1795; 0.6833 0.9151 0.5187; 0.5309 0.9082 0.7519; 0.6884 0.9293 0.9671; 0.8702 0.0973 0.0885; 0.8725 0.1000 0.3440; 0.8722 0.0907 0.5989; 0.8731 0.0991 0.8428; 0.8064 0.3193 0.1977; 0.9394 0.3207 0.4986; 0.7984 0.3231 0.7365; 0.9562 0.3178 0.9773; 0.8825 0.6001 0.0920; 0.8770 0.6130 0.3443; 0.8652 0.5907 0.5979; 0.8784 0.6068 0.8484; 0.8076 0.8291 0.1941; 0.9353 0.8258 0.4980; 0.8043 0.8230 0.7408; 0.9710 0.8419 0.9796"}}, "notes_on_the_results": {"doubts": ["On the route across the cation planes, in r²SCAN+rVV10, r²SCAN, PBEsol and LDA, an atom ends on another site than its own, as when it fills a vacancy. That hop is part of the route's energies and of the charge that it moves."]}, "run_times": ["tighter r²SCAN+rVV10 relaxations of the phases in our DFT code, 12 runs (94 atoms): 59 to 151 s each on 8 vCPUs (AMD EPYC).", "one route's r²SCAN+rVV10 relaxations and elastic bands in our DFT code, with starts and steps from PET-MAD, 3 runs (94 atoms): 349 to 969 s each on 8 vCPUs (AMD EPYC).", "a search for paths with PET-MAD, and its r²SCAN+rVV10 saddles in our DFT code, 2 runs (94 atoms): 926 to 1,008 s each on 16 vCPUs (AMD EPYC).", "r²SCAN+rVV10 single points in our DFT code, with a search for lower electronic states and Bader charges (94 atoms): 834 s on 16 vCPUs (AMD EPYC).", "the phases, bands and saddle relaxed again in r²SCAN, in our DFT code, with steps from PET-MAD (94 atoms): 1,207 s on 8 vCPUs (AMD EPYC).", "tighter r²SCAN relaxations of the phases in our DFT code (94 atoms): 254 s on 8 vCPUs (AMD EPYC).", "r²SCAN single points in our DFT code, with a search for lower electronic states (94 atoms): 323 s on 16 vCPUs (AMD EPYC).", "the phases, bands and saddle relaxed again in PBEsol, in our DFT code, with steps from PET-MAD (94 atoms): 610 s on 8 vCPUs (AMD EPYC).", "tighter PBEsol relaxations of the phases in our DFT code (94 atoms): 177 s on 8 vCPUs (AMD EPYC).", "PBEsol single points in our DFT code, with a search for lower electronic states (94 atoms): 99 s on 16 vCPUs (AMD EPYC).", "the phases, bands and saddle relaxed again in LDA, in our DFT code, with steps from PET-MAD (94 atoms): 623 s on 8 vCPUs (AMD EPYC).", "tighter LDA relaxations of the phases in our DFT code (94 atoms): 244 s on 8 vCPUs (AMD EPYC).", "LDA single points in our DFT code, with a search for lower electronic states (94 atoms): 99 s on 16 vCPUs (Intel Xeon).", "HSE06 single points in our DFT code, with a search for lower electronic states (94 atoms): 59 s on one H200.", "r²SCAN+rVV10 single points in our DFT code, with a search for lower electronic states and Berry phases (94 atoms): 507 s on 16 vCPUs (AMD EPYC).", "r²SCAN single points in our DFT code, with a search for lower electronic states and Berry phases (94 atoms): 394 s on 16 vCPUs (AMD EPYC).", "PBEsol single points in our DFT code, with a search for lower electronic states and Berry phases (94 atoms): 175 s on 16 vCPUs (Intel Xeon).", "LDA single points in our DFT code, with a search for lower electronic states and Berry phases (94 atoms): 92 s on 16 vCPUs (AMD EPYC).", "r²SCAN+rVV10 single points in our DFT code, with a search for lower electronic states, 2 runs (94 atoms): 141 to 146 s each on 8 vCPUs (AMD EPYC)."]}